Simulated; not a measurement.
{"formula": "BaCaPtAl", "space_group": "R3m", "property": "electric field gradients and quadrupole couplings", "method": {"name": "r²SCAN+rVV10", "program": "dft", "known_error": "These runs use the DFT code's usual PAW data, as the ground state did."}, "notes": ["The gradients are for atoms at rest. Vzz is the tensor's principal value of largest size. A coupling is the size of eQVzz/h, for the isotope's tabulated quadrupole moment Q (Stone, IAEA, INDC(NDS)-0833, 2021).", "Spin–orbit coupling is left out, which can move the gradients at and beside Pt. In our tests it moved some heavy elements' by next to nothing, and Bi's in Bi₂Se₃ by over half.", "We haven't compared a gradient at Pt with measurement, so the known error doesn't cover it.", "The gradients are those of the magnetic state, whose order, uneven filling of the orbitals or slight distortion can give a site a gradient or an asymmetry that the structure's symmetry forbids. Where it makes a site's atoms differ, the largest is given. An NQR line leaves out the hyperfine field of that order, which would split it."], "caution": "Some of these results are doubtful; see the notes after them.", "structure": {"cell": {"a": 4.311, "c": 24.365}, "sites": [["Ba", "3a", 0, 0, 0], ["Ca", "3a", 0, 0, 0.1772], ["Pt", "3a", 0, 0, 0.4339], ["Al", "3a", 0, 0, 0.7647]], "relaxed_in": "r²SCAN+rVV10", "starting_structure": "a calculated one from the Alexandria database"}, "values": {"sites": {"Ba": {"Vzz_1e21_V_per_m2": -9.86, "asymmetry": 0.0, "isotope": "137Ba", "quadrupole_coupling_size_MHz": 56.3, "highest_NQR_line_MHz": 28.1}, "Ca": {"Vzz_1e21_V_per_m2": 0.3, "asymmetry": 0.0, "isotope": "43Ca", "quadrupole_coupling_size_MHz": 0.298, "highest_NQR_line_MHz": 0.064}, "Pt": {"Vzz_1e21_V_per_m2": 10.2, "asymmetry": 0.0, "Vzz_axis": "along c"}, "Al": {"Vzz_1e21_V_per_m2": 3.17, "asymmetry": 0.0, "isotope": "27Al", "quadrupole_coupling_size_MHz": 11.2, "highest_NQR_line_MHz": 3.37}}}, "ground_state": {"method": "r²SCAN+rVV10", "program": "dft", "energy_above_hull_meV_per_atom": 106, "magnetic_order": "ferromagnetic", "kind_of_order_is_decided_in_this_method": false}, "notes_on_the_results": {"notes": ["By Löwdin's projections in the DFT code, Pt's d orbitals hold 9.11 electrons, and dxy + dx²−y² − (dxz + dyz)/2 − dz² is −0.08, with z along the axis of Vzz. These counts move charge from anions to cations, so they compare only between sites with like neighbours, and to about 0.03 electron. A positive imbalance makes Vzz more positive, but uneven p orbitals, which aren't counted, often outweigh it.", "The gradient at Pt is what is left of large parts that cancel.", "At Ba, Ca and Al, a coarser mesh of k-points may change the gradient by up to a quarter, or by 0.04 × 10²¹ V/m² where it is small.", "The remaining notes are on the crystal's structure and ground state.", "The magnetic order is undecided, since no order with opposed spins was tried. DFT often gives a metal weak moments that the real one lacks, so this one's may not be real."]}, "run_times": {"this_property": ["r²SCAN+rVV10 single point with electric field gradients (4 atoms, 8,788 k-points, spin-polarised): 4.9 min on 16 vCPUs (Intel Xeon).", "r²SCAN+rVV10 single point with electric field gradients on a coarser k-mesh as a check (4 atoms, 3,200 k-points, spin-polarised): 3.1 min on 4 vCPUs (Intel Xeon).", "r²SCAN+rVV10 single point, 2 runs (4 atoms, 2,048 k-points, spin-polarised): 41 to 86 s each on 16 vCPUs.", "Together these used 2.1 vCPU-hours."]}}